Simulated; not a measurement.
{"formula": "GaNbO4", "space_group": "C2/m", "property": "point defect", "of": {"defect": "O vacancy", "site": ["O", "4i", 0.1379, 0, 0.0162]}, "method": {"name": "HSE06 supercell at one k-point, with the atoms held where r²SCAN left them after a search in PBEsol, and corrected for its size, with a higher spin's energy counted from its closed shell's by a second code", "program": "VASP 6.6.1, with our DFT code for the band gap and the permittivities, our DFT code for the energy of a higher spin against its closed shell, and pydefect 0.10.1 for the correction", "known_error": "Seven anion vacancies' levels were 0.5 eV from measured ones on average. None of those checks against measurement had a state whose energy was counted from its closed shell's by a second code, as one is here."}, "notes": ["The remaining notes are on the crystal's structure and ground state.", "In a wide-gap oxide of Ti, V, Nb, Ta, Mo or W, the gap in r²SCAN is typically 0 to 15% below the measured edge of absorption, by our tests."], "caution": "Some of these results are doubtful; see the notes after them.", "structure": {"cell": {"a": 12.491, "b": 3.795, "c": 6.622, "beta": 107.9}, "sites": [["Ga", "4i", 0.1976, 0, 0.316], ["Nb", "4i", 0.1035, 0, 0.7323], ["O", "4i", 0.0543, 0, 0.3649], ["O", "4i", 0.1379, 0, 0.0162], ["O", "4i", 0.259, 0, 0.6454], ["O", "4i", 0.3621, 0, 0.2979]], "relaxed_in": "r²SCAN", "starting_structure": "a measured one from the Crystallography Open Database"}, "values": {"host_band_gap_eV": 5.12, "stable_charges": [2, 0, -1, -2], "transition_levels": [{"charges": "+2/0", "above_valence_band_eV": 3.55, "below_conduction_band_eV": 1.57}, {"charges": "0/-1", "above_valence_band_eV": 3.99, "below_conduction_band_eV": 1.13}, {"charges": "-1/-2", "above_valence_band_eV": 4.76, "below_conduction_band_eV": 0.36}]}, "ground_state": {"method": "r²SCAN", "program": "our DFT code", "energy_above_hull_meV_per_atom": 0, "magnetic_order": "none"}, "notes_on_the_results": {"notes": ["Charges from +2 to −2 were calculated, in a supercell of 72 atoms whose images lie 9.5 Å apart. There, at one mean-value k-point, away from Γ, VASP relaxed 14 defect structures with PBEsol, and then, with r²SCAN, the best at each charge that the defect held. A relaxation stops, often at its first step in the second functional, once it is predicted to gain under 4 meV more in the first or 8 meV in the second, and that gain is counted. One that runs out of steps may have up to 50 meV left. The size correction (after Kumagai and Oba) uses a static permittivity of 11.7 to 18.9 by axis. Of three sites it is on the one that is lowest at a charge of +2, by 0.02 and 0.76 eV in PBEsol. Its other charges were started only there, and on another site its levels may differ. Of the four sites that O has, only three were calculated.", "VASP then ran HSE06 on five of the defect's structures and on the perfect cell, with the atoms held. Those are the states that were stable in r²SCAN or might become so, and the hybrid hasn't tested any other charge. The valence-band top is the perfect cell's highest level, moved by r²SCAN's step from its k-point to the true top, and the gap of 5.1 eV is HSE06's by our DFT code.", "As the Fermi level rises through the gap, the defect's charge goes from +2 to 0, then −1, then −2. (+2/0) lies 3.55 eV above the valence-band top and 1.57 eV below the conduction-band bottom. It takes more than one electron at once (negative U), and there the charge +1 lies 0.50 eV higher. (0/−1) lies 3.99 eV above the valence-band top and 1.13 eV below the conduction-band bottom. (−1/−2) lies 4.76 eV above the valence-band top and 0.36 eV below the conduction-band bottom.", "At a charge of +2, its nearest Nb (at first 1.80 Å away) moves about 0.45 Å outwards, and its nearest Ga (at first 1.89 Å away) moves about 0.25 Å outwards. At a charge of 0, its nearest Nb (at first 1.80 Å away) moves about 0.05 Å inwards, and its nearest Ga (at first 1.89 Å away) moves about 0.7 Å inwards. At a charge of −1, with one unpaired electron and 83% of the atoms' spin on one Nb, its nearest Nb (at first 1.80 Å away) moves about 0.05 Å inwards, and its nearest Ga (at first 1.89 Å away) moves about 0.8 Å inwards. At a charge of −2, with two unpaired electrons and 73% of the atoms' spin on one Nb, its nearest Nb (at first 1.80 Å away) moves about 0.05 Å inwards, and its nearest Ga (at first 1.89 Å away) moves about 0.9 Å inwards.", "Where a closed shell's last filled and first empty orbitals lay close in energy and were at least partly localised, our DFT code relaxed it in r²SCAN both without spin and as a triplet. For the charge of −2, where they lay 0.08 eV apart, the triplet was then relaxed in VASP too, and there it lies 0.48 eV lower than the closed shell, and so takes its place. Our DFT code then ran HSE06 on both spins, each held at its own structure in r²SCAN. The higher spin's energy is VASP's for the closed shell plus our DFT code's difference, and its atoms' spins are our DFT code's, by Hirshfeld's partition. In HSE06 the triplet at −2 is 0.76 eV lower than the closed shell, and takes its place. No state with opposed spins and no net moment was sought.", "Each charge's spin was chosen in PBEsol, unless a triplet was run as above, and at a k-point that splits degenerate levels, so a higher one may be the true one.", "In the study in r²SCAN, the last electron at a charge of −2 is bound hardly more deeply, if at all, than one that traps itself in the perfect crystal, which gains 0.35 eV with its self-interaction avoided. So it may belong or pass to the host, and that charge may not be stable. In such a compound of Nb, HSE06's gap may be too wide as well as too narrow, and the levels' depths err with it.", "The remaining notes are on the crystal's structure and ground state.", "The crystal's relaxation began in space group C2 with 12 atoms in the primitive cell, and ended within 0.03 Å of the higher symmetry of space group C2/m."]}, "run_times": {"this_property": ["Our DFT code, r²SCAN single point (12 atoms, 72 k-points): 6 s on 4 vCPUs (AMD EPYC).", "Our DFT code, HSE06 single point with band energies (12 atoms, 36 k-points, bands at 6 k-points): 44 s on 16 vCPUs (AMD EPYC).", "Our DFT code, r²SCAN single point with band energies (12 atoms, 135 k-points, bands at 4 k-points): 9 s on 4 vCPUs (AMD EPYC).", "Our DFT code, r²SCAN DFPT Γ-point phonons, permittivity and Born charges with their ground state (12 atoms, 72 k-points, further k-points of its own for the field's response): 23 s on 16 vCPUs (AMD EPYC).", "pydefect, finite-size charge corrections, 22 runs: 2 to 4 s each on 4 vCPUs (AMD EPYC), summing to 60 s.", "Our DFT code, r²SCAN relaxation of a supercell's atoms, to compare its spins, 2 runs (71 atoms, 1 k-point): 2.9 min (4 steps) and 8.7 min (spin-polarised, 6 steps) on 4 vCPUs (Intel Xeon).", "Our DFT code, HSE06 single point of a supercell, to compare its spins, 2 runs (71 atoms, 1 k-point): 2.5 min and 3.4 min (spin-polarised) on 4 vCPUs (Intel Xeon).", "Its runs, timed or not, include those on the perfect crystal, and the semilocal search for the defect's structures."]}}